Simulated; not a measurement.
{"formula": "Au4In3Sn", "space_group": "Pmm2", "property": "optical response and colour of a metal", "method": {"name": "r²SCAN", "program": "dft", "known_error": "In our tests on 21 metals, its reflectance near 633 nm missed the measured one by 4 percentage points in the median, but by 19 to 28 in copper, TiN and AuAl₂, and in an earlier test by 38 in VN."}, "notes": ["The spectrum is that of independent particles, without local fields or spin–orbit coupling. The free electrons' damping isn't calculated, but taken as 0.1 eV. The transitions between bands are smeared by 0.1 eV, and their lifetimes, which would smooth peaks and dips, are left out.", "A reflectance is a flat surface's at normal incidence, and the colour is that of its mirror reflection in daylight. They and ε are means over polarisations. The film is free-standing and has that mean ε, and the sunlight is AM1.5G. The sphere is far smaller than the wavelength, and a value for a range is a mean over photon energy.", "r²SCAN puts the filled d bands of Au too high, so any transitions from them begin too low, in a true metal by some tenths of an eV.", "The lowest plasmon is taken as the first energy at which ε₁ rises through zero with an ε₂ under 2, or under 5 if that zero is sharp. The strongest peak of energy loss can lie far higher. Over 8 eV ε₁ often grazes zero, so the plasmon can be many eV wide, and another zero could have counted. Its energy hasn't been tested against measurement."], "structure": {"cell": {"a": 3.735, "b": 4.277, "c": 10.633}, "sites": [["Au", "1a", 0, 0, 0], ["Au", "1b", 0, 0.5, 0.1875], ["Au", "1c", 0.5, 0, 0.5039], ["Au", "1d", 0.5, 0.5, 0.6859], ["In", "1a", 0, 0, 0.7353], ["In", "1b", 0, 0.5, 0.4497], ["In", "1c", 0.5, 0, 0.2409], ["Sn", "1d", 0.5, 0.5, 0.949]], "relaxed_in": "r²SCAN", "starting_structure": "a calculated one from the Materials Project"}, "values": {"unscreened_plasma_energy_of_free_electrons_eV": 6.78, "least_unscreened_plasma_energy_over_polarisations_eV": 5.92, "polarisation_of_plasmon_and_onset": "along b", "lowest_plasmon_eV": 11.57, "interband_onset_eV": null, "reflectance_percent": {"450 nm": 79, "550 nm": 80, "633 nm": 80, "650 nm": 80}, "permittivity_at_633_nm": {"ε1": -27, "ε2": 24}, "interband_ε2": {"0.5 eV": 120, "0.75 eV": 65, "1 eV": 51, "1.25 eV": 51, "1.5 eV": 38, "2 eV": 22, "3 eV": 7.1, "5 eV": 3.7}, "plasmonic_quality_−ε1/ε2_at_633_nm": 1.1, "colour_CIELAB": {"L*": 92, "a*": 0, "b*": 0, "C*": 0}, "sunlight_absorbed_by_an_opaque_piece_percent": 20, "daylight_through_a_10_nm_film_percent": 16, "width_of_hyperbolic_range_eV": 0.0, "absorption_of_a_small_sphere_in_water_um2_per_um3": {"400 to 700 nm": 8.6, "700 to 1350 nm": 2.2}, "mean_interband_ε2_from_800_to_2500_nm": 60}, "ground_state": {"method": "r²SCAN", "program": "dft", "energy_above_hull_meV_per_atom": 20, "magnetic_order": "none"}, "notes_on_the_results": {"notes": ["The free electrons' plasma energy is 6.78 eV (7.1 along a, 7.3 along b and 5.9 along c). The plasmon is given for light polarised along b, where the crystal conducts best. With the transitions between bands, the lowest plasmon lies at 11.57 eV, where that polarisation's ε₁ rises through zero and ε₂, with the free electrons' part, is 1.1.", "For light polarised along b, the ε₂ of the transitions between bands is already over 1 at 0.3 eV, the lowest energy that is looked at, so no onset is given. A clear window, in which it stays under 1 just above the plasmon, is looked for only where the plasmon lies under 5 eV.", "At 633 nm, depending on the polarisation, it reflects 83% along a, 79% along b and 77% along c, a contrast of 6 points.", "The absorption of a small sphere of it in water has no strong, clear peak between 0.5 and 5 eV, but rises to 139 μm² per μm³ by 5 eV. The sphere's plasmon needs ε₁ near −3.5 and a small ε₂."]}, "run_times": {"this_property": ["r²SCAN single point with independent-particle optics (8 atoms, 336 k-points, 168-point k-mesh for the optics, 117 bands, k·p interpolation between the k-points): 1.9 min on 4 vCPUs (AMD EPYC)."]}}